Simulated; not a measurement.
{"formula": "Y3GaS6", "space_group": "Cmc2_1", "property": "spontaneous polarisation and its reversal", "method": {"name": "r²SCAN, by the Berry phase along a path from a relaxed non-polar structure, at 0 K", "program": "The DFT code, with our own scripts for that structure, the path, the branch and the barrier", "known_error": "In our tests on 22 ferroelectric phases, the polarisation at 0 K was typically 28% from the one measured at finite temperature and usually too high, by half or more in all five with barriers under 5 meV per atom. At worst it was 6.6 times the measured one in SrBi₂Ta₂O₉ and 3.5 times in Sn₂P₂S₆, or 1.9 and 2.3 times other published values, which we took up only after seeing those misses. No measurement tests the barrier or the field."}, "notes": ["The polarisation by this route is the change from the reference, a non-polar structure halfway to the reversed crystal, on the one branch that the Berry phase follows over 7 points of a path from there to the crystal, which are interpolated and not relaxed. It is the charge that this route carries, and one that moves other atoms, or turns whole molecules, can give another size or the opposite sign.", "The reference was relaxed with its symmetry held, and is given with its own axes, origin and order of sites.", "The reference is the top of the path. Another route could be easier.", "The ideal field comes from the path's steepest slope of the energy against the polarisation, with the whole crystal turning over at once. Real crystals switch at far lower fields, by moving the walls between domains, if they don't break down first.", "The remaining notes are on the crystal's structure and ground state.", "The gap in r²SCAN is typically 20 to 30% too narrow, by our tests."], "caution": "Some of these results are doubtful; see the notes after them.", "structure": {"cell": {"a": 10.695, "b": 13.288, "c": 6.451}, "sites": [["Y", "4a", 0, 0.0984, 0], ["Y", "8b", 0.185, 0.4002, 0.0873], ["Ga", "4a", 0, 0.2995, 0.6249], ["S", "4a", 0, 0.2832, 0.2757], ["S", "4a", 0, 0.459, 0.7689], ["S", "8b", 0.1626, 0.0299, 0.2927], ["S", "8b", 0.1647, 0.2331, 0.8024]], "relaxed_in": "r²SCAN", "starting_structure": "a calculated one from the Materials Project"}, "values": {"spontaneous_polarisation_μC_per_cm2": null, "switching_barrier_upper_bound_meV_per_atom": 272, "polar_well_depth_upper_bound_meV_per_atom": 272, "ideal_switching_field_upper_bound_MV_per_cm": 208, "polarisation_by_this_route_μC_per_cm2": 21.0, "its_components_along_the_axes_μC_per_cm2": {"c": 21.0}, "quanta_between_branches_μC_per_cm2": {"c": 22.5}, "shifts_along_the_polarisation_Å": {"Y1": -0.25, "Y2": 0.31, "Ga": 0.55, "S1": -0.3, "S2": -0.13, "S3": 0.02, "S4": 0.19}, "reference_band_gap_eV": 0.32, "reference_energy_above_the_crystal_meV_per_atom": 272, "reference_structure": {"space_group": "C2/c", "cell": {"a": 10.788, "b": 13.074, "c": 6.68, "beta": 92.08}, "sites": [["Y", "4e", 0, 0.6057, 0.25], ["Y", "8f", 0.2154, 0.1172, 0.7138], ["Ga", "4e", 0, 0.1464, 0.25], ["S", "4a", 0, 0, 0], ["S", "4c", 0.25, 0.25, 0], ["S", "8f", 0.0958, 0.2543, 0.4668], ["S", "8f", 0.1541, 0.498, 0.0249]]}}, "ground_state": {"method": "r²SCAN", "program": "dft", "energy_above_hull_meV_per_atom": 0, "magnetic_order": "none"}, "notes_on_the_results": {"notes": ["The polarisation is given as this route's and not as the crystal's, since the route carries so little charge for its barrier that a field is unlikely to drive it.", "The shifts of the crystal's sites run from the reference to the crystal, and are measured from the mean of the S atoms. The largest shift in any direction is 1.01 Å, of Ga.", "The path has a gap at every point that was calculated."]}, "run_times": {"this_property": ["r²SCAN relaxation, 2 runs (20 atoms): 11 s (48 k-points, 2 steps) and 89 s (24 k-points, 26 steps) on 16 vCPUs (AMD EPYC).", "r²SCAN single point (20 atoms, 90 k-points): 8 s on 16 vCPUs (AMD EPYC).", "r²SCAN single point with band energies, 3 runs (20 atoms, 54 k-points): from 8 s (bands at 15 k-points) to 33 s (bands at 107 k-points) on 16 vCPUs, summing to 54 s.", "r²SCAN single point with Berry-phase polarisation, 6 runs (20 atoms, 96 k-points): 40 s to 1.9 min each on 16 vCPUs, summing to 6.3 min.", "r²SCAN single point with Berry-phase polarisation (20 atoms, 96 k-points): 1.7 min on 4 vCPUs (Intel Xeon).", "Together these used 2.5 vCPU-hours."]}}